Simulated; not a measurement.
{"series": "Mo adatoms on metals' bcc (211) faces", "what_changes": "the substrate's metal", "about": "These values are gathered from the members' own records, and the series may have further members that aren't given here. A pair of members is compared in the methods that have both. The methods disagree on it if two put it in opposite orders, each by more than any stated margin, and it's otherwise too close to tell if one is within that margin. Signs are counted likewise. A percentage is null where the mean size is within the margin. Agreement between methods doesn't show that they're right.", "quantities": [{"quantity": "barrier for hopping, in the easiest direction, in eV", "methods_and_checks": ["Plane-wave PAW in the DFT code. Sites and paths were searched on a learned potential that was corrected to each member's first method, and were converged in every semilocal one, while any hybrid's values are single points. A barrier for hopping is the highest saddle on the lowest route that was found from the adatom's lowest site to a copy of it, less that site's energy. On flat faces, mostly of metals, r²SCAN+rVV10's barriers have a median error of 26% against 87 measurements, which misses our mark of 20%."], "members": [{"member": "Mo(211)", "note": "Its own record lists a doubt.", "r²SCAN+rVV10": 0.624, "PBEsol": 0.636, "RPBE": 0.606}, {"member": "W(211)", "note": "Its own record lists a doubt.", "PBEsol": 0.764, "r²SCAN+rVV10": 0.781, "RPBE": 0.736}], "agreement": {"margin": 0.02, "all methods": {"on_each_member's_sign": {"agree": 2, "disagree": 0}, "on_each_pair's_order": {"agree": 1, "disagree": 0}}, "PBEsol against r²SCAN+rVV10": {"on_each_member's_sign": {"agree": 2, "disagree": 0}, "on_each_pair's_order": {"agree": 1, "disagree": 0}, "mean_difference": -0.0025, "mean_absolute_difference_as_percent_of_the_mean_size": 2.1, "mean_absolute_difference_in_changes_between_members_as_percent_of_their_mean_size": 18.5}, "RPBE against r²SCAN+rVV10": {"on_each_member's_sign": {"agree": 2, "disagree": 0}, "on_each_pair's_order": {"agree": 1, "disagree": 0}, "mean_difference": -0.0315, "mean_absolute_difference_as_percent_of_the_mean_size": 4.5, "mean_absolute_difference_in_changes_between_members_as_percent_of_their_mean_size": 17.2}}}, {"quantity": "barrier for hopping, in any other direction, in eV", "methods_and_checks": ["Plane-wave PAW in the DFT code. Sites and paths were searched on a learned potential that was corrected to each member's first method, and were converged in every semilocal one, while any hybrid's values are single points. A barrier for hopping is the highest saddle on the lowest route that was found from the adatom's lowest site to a copy of it, less that site's energy. On flat faces, mostly of metals, r²SCAN+rVV10's barriers have a median error of 26% against 87 measurements, which misses our mark of 20%."], "members": [{"member": "Mo(211)", "note": "Its own record lists a doubt.", "r²SCAN+rVV10": 2.297, "PBEsol": 2.361, "RPBE": 2.087}, {"member": "W(211)", "note": "Its own record lists a doubt.", "PBEsol": 2.86, "r²SCAN+rVV10": 2.769, "RPBE": 2.555}], "agreement": {"margin": 0.02, "all methods": {"on_each_member's_sign": {"agree": 2, "disagree": 0}, "on_each_pair's_order": {"agree": 1, "disagree": 0}}, "PBEsol against r²SCAN+rVV10": {"on_each_member's_sign": {"agree": 2, "disagree": 0}, "on_each_pair's_order": {"agree": 1, "disagree": 0}, "mean_difference": 0.0775, "mean_absolute_difference_as_percent_of_the_mean_size": 3.1, "mean_absolute_difference_in_changes_between_members_as_percent_of_their_mean_size": 5.7}, "RPBE against r²SCAN+rVV10": {"on_each_member's_sign": {"agree": 2, "disagree": 0}, "on_each_pair's_order": {"agree": 1, "disagree": 0}, "mean_difference": -0.212, "mean_absolute_difference_as_percent_of_the_mean_size": 8.4, "mean_absolute_difference_in_changes_between_members_as_percent_of_their_mean_size": 0.8}}}, {"quantity": "barrier for exchange with a surface atom, in eV", "methods_and_checks": ["Plane-wave PAW in the DFT code. Sites and paths were searched on a learned potential that was corrected to each member's first method, and were converged in every semilocal one, while any hybrid's values are single points. In an exchange the adatom takes a surface atom's place, and that atom becomes the adatom. On flat faces, mostly of metals, r²SCAN+rVV10's barriers have a median error of 26% against 87 measurements, which misses our mark of 20%."], "members": [{"member": "Mo(211)", "note": "Its own record lists a doubt.", "r²SCAN+rVV10": 1.249, "PBEsol": 1.199, "RPBE": 1.103}, {"member": "W(211)", "note": "Its own record lists a doubt.", "PBEsol": 1.869, "r²SCAN+rVV10": 1.973, "RPBE": 1.813}], "agreement": {"margin": 0.02, "all methods": {"on_each_member's_sign": {"agree": 2, "disagree": 0}, "on_each_pair's_order": {"agree": 1, "disagree": 0}}, "PBEsol against r²SCAN+rVV10": {"on_each_member's_sign": {"agree": 2, "disagree": 0}, "on_each_pair's_order": {"agree": 1, "disagree": 0}, "mean_difference": -0.077, "mean_absolute_difference_as_percent_of_the_mean_size": 4.8, "mean_absolute_difference_in_changes_between_members_as_percent_of_their_mean_size": 7.5}, "RPBE against r²SCAN+rVV10": {"on_each_member's_sign": {"agree": 2, "disagree": 0}, "on_each_pair's_order": {"agree": 1, "disagree": 0}, "mean_difference": -0.153, "mean_absolute_difference_as_percent_of_the_mean_size": 9.5, "mean_absolute_difference_in_changes_between_members_as_percent_of_their_mean_size": 1.9}}}, {"quantity": "adsorption energy, in eV", "methods_and_checks": ["Plane-wave PAW in the DFT code. Sites and paths were searched on a learned potential that was corrected to each member's first method, and were converged in every semilocal one, while any hybrid's values are single points. An adsorption energy is from the clean slab and the free atom, and is negative where the atom binds. Against 26 measured adsorption energies of metal atoms, nearly all on metals, r²SCAN+rVV10's median error is 26% (0.53 eV; always guessing the measured median gives 15%), and it binds too strongly in 21. That misses our mark of 10%."], "members": [{"member": "Mo(211)", "note": "Its own record lists a doubt.", "r²SCAN+rVV10": -5.052, "PBEsol": -6.237, "RPBE": -4.872}, {"member": "W(211)", "note": "Its own record lists a doubt.", "PBEsol": -6.675, "r²SCAN+rVV10": -5.563, "RPBE": -5.333}], "agreement": {"margin": 0.02, "all methods": {"on_each_member's_sign": {"agree": 2, "disagree": 0}, "on_each_pair's_order": {"agree": 1, "disagree": 0}}, "PBEsol against r²SCAN+rVV10": {"on_each_member's_sign": {"agree": 2, "disagree": 0}, "on_each_pair's_order": {"agree": 1, "disagree": 0}, "mean_difference": -1.15, "mean_absolute_difference_as_percent_of_the_mean_size": 21.6, "mean_absolute_difference_in_changes_between_members_as_percent_of_their_mean_size": 14.3}, "RPBE against r²SCAN+rVV10": {"on_each_member's_sign": {"agree": 2, "disagree": 0}, "on_each_pair's_order": {"agree": 1, "disagree": 0}, "mean_difference": 0.205, "mean_absolute_difference_as_percent_of_the_mean_size": 3.9, "mean_absolute_difference_in_changes_between_members_as_percent_of_their_mean_size": 9.8}}}]}